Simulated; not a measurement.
{"formula": "VFe2Ni", "space_group": "R-3m", "property": "magnetic ground state among collinear orders", "method": {"name": "r²SCAN", "program": "dft", "known_error": "On metals of V to Ni other than oxides and halides in our tests, it told rightly whether a magnet has a net moment or is an antiferromagnet in 82 of 96, made strong magnets' net moments 14% too large on average, and gave moments to 13 of 22 that have no magnetic order. Its competing phases and elements may have used any of our builds. Put on one zero, their energies agreed within 0.13 meV per atom in nine of ten, but about one magnetic run in fifty ended in another state."}, "notes": ["The moments are spins alone, and a site's is that within a sphere whose radius is about 0.4 of its atom's shortest bond.", "A label such as V1 counts that element's sites, in the structure's order.", "Moments that are too large can reverse the polarisation's sign, as they do in iron.", "r²SCAN puts the magnetic metals Cr, Fe and Co too low in energy beside many of their compounds, so one that has been made can seem unstable, most of all where that element is among its competing phases.", "In our tests r²SCAN made most magnetic metals' net moments too large, a few by over half. A weak moment can be several times too large, and even a large one may not be real."], "caution": "Some of these results are doubtful; see the notes after them.", "structure": {"cell": {"a": 5.048, "c": 19.135}, "sites": [["V", "3a", 0, 0, 0], ["V", "6c", 0, 0, 0.2257], ["Fe", "18h", 0.1646, 0.8354, 0.5567], ["Ni", "9e", 0.5, 0, 0]], "relaxed_in": "r²SCAN", "starting_structure": "a guess, made by putting other elements into another crystal's structure, and relaxing or resizing it with learned potentials"}, "values": {"magnetic_order": "ferrimagnetic", "kind_of_order_is_decided_in_this_method": true, "net_moment_μB_per_formula_unit": 3.13, "magnetisation_T": 0.78, "site_moments_μB": {"V1": -1.56, "V2": -1.65, "Fe": 2.52, "Ni": 0.2}, "spin_polarisation_at_fermi_level_percent": -60, "list_of_orders": [{"order": "the ground state's order (spins opposed in none of the Fe–Fe pairs at 2.49 Å, all of the Fe–V2 pairs at 2.52 Å, all of the Fe–V1 pairs at 2.57 Å and none of the Fe–Fe pairs at 2.60 Å)", "energy_meV_per_magnetic_atom": 0}, {"order": "spins opposed in 1/3 of the Fe–Fe pairs at 2.49 Å, 5/6 of the Fe–V2 pairs at 2.52 Å, 5/6 of the Fe–V1 pairs at 2.57 Å and 1/3 of the Fe–Fe pairs at 2.60 Å", "energy_meV_per_magnetic_atom": 116}, {"order": "spins opposed in none of the Fe–Fe pairs at 2.49 Å, all of the Fe–V2 pairs at 2.52 Å, all of the Fe–V1 pairs at 2.57 Å and all of the Fe–Fe pairs at 2.60 Å", "energy_meV_per_magnetic_atom": 119}]}, "ground_state": {"method": "r²SCAN", "program": "dft", "energy_above_hull_meV_per_atom": 117}, "notes_on_the_results": {"notes": ["By their coarse meshes of k-points, the list's energies can be several meV off.", "The polarisation is averaged over about 0.1 eV, and is negative since it favours the minority spin.", "Another structure of this formula, one from Alexandria in space group P4/mmm, lies 62 meV per atom below the crystal.", "Spins are parallel out to 2.49 Å, and opposed in all of the Fe–V2 pairs at 2.52 Å and in none of the Fe–Fe pairs at 2.56 Å.", "This is the lowest state found from 50 collinear starts. The list's distances and energies, per V or Fe atom, are from rougher runs with fewer k-points, on the structure relaxed from parallel spins. Some spins of a parallel start turned over by themselves, so there is no relaxed parallel state to compare with. The list leaves out further states, from +160 up."]}}